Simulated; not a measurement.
{"formula": "Li2NiMn(PO4)2", "space_group": "P2_1/m", "property": "magnetic ordering temperature, exchange couplings and magnons", "method": {"name": "r²SCAN+U (U = 2.4 eV on Ni and 1.7 eV on Mn) fit to collinear orders' energies, with a classical Monte Carlo", "program": "The DFT code and UppASD 6.0.2", "known_error": "On oxides and fluorides with a U it was mostly too low, and came within a quarter of the measured ordering temperature for 7 of 9 in our first test but only 1 of 11 in a second, where it gave 0.1 to 2 times the measured one, and it was far too high for a ferromagnetic iodide."}, "notes": ["The couplings are from the energies of collinear orders, with the relaxed crystal held. 13 runs were made, in cells of up to 56 atoms. The k-meshes have 16 to 36 points.", "The magnons are from linear spin-wave theory without anisotropy.", "The Curie–Weiss temperature is much rougher than an ordering temperature, and can have the wrong sign where couplings compete.", "A coupling's neighbours are the number of such pairs that an atom of its first site has, on average.", "With a U the couplings and magnons may still be too strong. Classical spins order too low, which can hide that in the temperature.", "The remaining notes are on the crystal's structure and ground state.", "In our tests on oxides, the gap in r²SCAN with a U missed measured ones by 0.5 eV on average, and was about as often too wide as too narrow.", "r²SCAN+U can choose the wrong magnetic order, or give one to a crystal that really has none."], "structure": {"cell": {"a": 4.706, "b": 5.978, "c": 10.249, "beta": 89.97}, "sites": [["Li", "2a", 0, 0, 0], ["Li", "2d", 0.5, 0, 0.5], ["Ni", "2e", 0.022, 0.25, 0.7201], ["Mn", "2e", 0.4783, 0.25, 0.2238], ["P", "2e", 0.5924, 0.25, 0.9018], ["P", "2e", 0.9177, 0.25, 0.4132], ["O", "2e", 0.2407, 0.25, 0.4103], ["O", "2e", 0.2684, 0.25, 0.8949], ["O", "2e", 0.7066, 0.25, 0.0426], ["O", "2e", 0.7911, 0.25, 0.5523], ["O", "4f", 0.2158, 0.5442, 0.658], ["O", "4f", 0.2663, 0.5465, 0.1673]], "relaxed_in": "r²SCAN+U (U = 2.4 eV on Ni and 1.7 eV on Mn)", "starting_structure": "a calculated one from the Materials Project"}, "values": {"neel_temperature_K": 36, "mean_field_temperature_K": 53, "curie_weiss_temperature_K": -40, "model_keeps_the_order": true, "magnon_bandwidth_meV": 14, "fastest_magnon_speed_km_per_s": 2.4, "slowest_magnon_speed_km_per_s": 1.5, "mean_spins_with_what_they_induce_μB": {"Ni": 2.0, "Mn": 5.0}, "chief_couplings": [{"pair": "Ni–Mn", "distance_Å": 3.85, "neighbours": 2, "spins": "opposed", "J_meV": -3.23}, {"pair": "Ni–Mn", "distance_Å": 3.85, "neighbours": 2, "spins": "opposed", "J_meV": -2.49}, {"pair": "Mn–Mn", "distance_Å": 4.71, "neighbours": 2, "spins": "parallel", "J_meV": -0.16}, {"pair": "Mn–Mn", "distance_Å": 5.48, "neighbours": 2, "spins": "opposed", "J_meV": -1.05}, {"pair": "Ni–Ni", "distance_Å": 5.42, "neighbours": 2, "spins": "opposed", "J_meV": -1.3}]}, "ground_state": {"method": "r²SCAN+U", "program": "dft", "energy_above_hull_meV_per_atom": 4, "magnetic_order": "antiferromagnetic"}, "notes_on_the_results": {"notes": ["They are fitted to E = −Σ J e·e over pairs of unit vectors, so a positive J favours parallel spins. There are 7 couplings, out to 5.5 Å, which take in those of longer bonds. Of the couplings, 2 are too small to tell from none, and taken as none. The fit misses the energies by 0.06 meV per spin, where those energies span 14 meV per spin.", "All of one atom's couplings add up to: Ni +14.0, Mn +13.2 meV. In such a sum each counts as positive where it favours this order. In the model, parallel spins lie 14 meV per spin above this order, with the structure held.", "In the model this order is stable against every small turn, so no spiral, canting or other order lies lower.", "With the same couplings, quantum spins that all had one S would have mean-field and Curie–Weiss temperatures (S + 1)/S times as large as these classical ones. But the model's moments differ in size, and if the real spins do too, no such factor holds."]}, "run_times": {"this_property": ["r²SCAN+U single point, 13 runs (spin-polarised): from 5 s (28 atoms, 36 k-points) to 57 s (56 atoms, 18 k-points) on 16 vCPUs, summing to 4.8 min.", "UppASD, classical Heisenberg Monte Carlo temperature scan with the model's ground state and spin waves (4 spins and 14 couplings per cell, supercells of some thousands of spins): 18 s on 16 vCPUs (AMD EPYC).", "Together these used 82 vCPU-minutes."]}}